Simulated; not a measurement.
{"formula": "Ce2OBr3", "space_group": "C2/m", "property": "magnetic ground state among collinear orders", "method": {"name": "r²SCAN+rVV10", "program": "dft", "known_error": "On compounds of Ce, Yb and the actinides in our tests, it told rightly whether a magnet has a net moment or is an antiferromagnet in 29 of 41, and gave moments to 30 of 43 that have no magnetic order. Its competing phases and elements may have used any of our builds. Put on one zero, their energies agreed within 0.13 meV per atom in nine of ten, but about one magnetic run in fifty ended in another state."}, "notes": ["The moments are spins alone, and a site's is that within a sphere whose radius is about 0.4 of its atom's shortest bond.", "A label such as Ce1 counts that element's sites, in the structure's order.", "r²SCAN leaves the 4f electron of trivalent Ce at the Fermi level, which can make an insulator a metal. A partly filled 4f shell has several states in r²SCAN, and a calculation can end in one that is up to 0.1 eV per atom above the lowest.", "Beside the open 4f shell of trivalent Ce, Eu or Yb, the gap in r²SCAN+rVV10 usually opens at the 4f levels, and was 4 to 8 times too narrow in our tests on five oxides.", "The moment on Ce is the spin alone, without the orbital moment, which opposes the spin and is usually larger."], "caution": "Some of these results are doubtful; see the notes after them.", "values": {"magnetic_order": "ferrimagnetic", "kind_of_order_is_decided_in_this_method": false, "net_moment_μB_per_formula_unit": 1.0, "magnetisation_T": 0.071, "site_moments_μB": {"Ce1": [1.02, -1.02], "Ce2": 0.97}, "list_of_orders": [{"order": "spins opposed in all of the Ce1–Ce1 pairs at 3.43 Å, none of the Ce1–Ce2 pairs at 3.87 Å, none at 6.36 Å and none at 7.37 Å", "energy_meV_per_magnetic_atom": -10.2}, {"order": "the ground state's order (spins opposed in all of the Ce1–Ce1 pairs at 3.43 Å, half of the Ce1–Ce2 pairs at 3.87 Å, half at 6.36 Å and half at 7.37 Å)", "energy_meV_per_magnetic_atom": -7.5}, {"order": "spins opposed in none of the Ce1–Ce1 pairs at 3.43 Å, half of the Ce1–Ce2 pairs at 3.87 Å, none at 6.36 Å and none at 7.37 Å", "energy_meV_per_magnetic_atom": -3.4}, {"order": "spins opposed in none of the Ce1–Ce1 pairs at 3.43 Å, half of the Ce1–Ce2 pairs at 3.87 Å, all at 6.36 Å and all at 7.37 Å", "energy_meV_per_magnetic_atom": -3.3}, {"order": "parallel spins", "energy_meV_per_magnetic_atom": 0}]}, "structure": {"cell": {"a": 16.612, "b": 4.114, "c": 10.905, "beta": 118.35}, "sites": [["Ce", "4i", 0.0855, 0, 0.4504], ["Ce", "4i", 0.3697, 0, 0.2156], ["O", "4i", 0.0766, 0, 0.6615], ["Br", "4i", 0.1599, 0, 0.0124], ["Br", "4i", 0.2658, 0, 0.3791], ["Br", "4i", 0.4491, 0, 0.7771]], "relaxed_in": "r²SCAN+rVV10", "starting_structure": "a calculated one from the Alexandria database"}, "ground_state": {"method": "r²SCAN+rVV10", "program": "dft", "energy_above_hull_meV_per_atom": 16}, "notes_on_the_results": {"notes": ["By their coarse meshes of k-points, the list's energies can be several meV off.", "The crystal's strongest bonds, judged by their lengths, formed layers before its relaxation, and now form a three-dimensional network.", "The magnetic order is undecided, since the runs disagree on how the lowest states rank. One of them has opposed spins and no net moment, and the values are for another. Spins are opposed in all of the Ce1–Ce1 pairs at 3.49 Å and in half of the Ce1–Ce2 pairs at 3.86 Å. The pairs that Br bridges at over 140° are Ce–Br–Ce at 6.35 Å (160°), half opposed.", "This is the lowest state found from 32 collinear starts. The list's distances and energies, per Ce, are from rougher runs with fewer k-points, on the structure relaxed from parallel spins. With the two compared states relaxed and with the full k-points, this state lies 9.8 meV per Ce below parallel spins. The order that is lowest in the list was relaxed too, and ended clearly higher. The list leaves out further states, from −3.3 up."]}}